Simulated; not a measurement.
{"material": "amorphous Ga₀.₉Sn₀.₁O₁.₅₅ on GaN", "family": "amorphous insulators on GaN and silicon carbide", "design": {"channel": "GaN", "host": "Ga", "guest": "Sn", "share": 0.1, "nitrogen": 0}, "what": "one periodic stack of amorphous Ga₀.₉Sn₀.₁O₁.₅₅ and GaN(0001), with two interfaces", "formula": "Ga166Sn5H18N120O88", "method": "Quenched from the melt with the learned potential PET-MAD, and partly relaxed in r²SCAN with the channel's inner planes held. The barriers use this stack's line-up, HSE06 edges for the channel, and dielectric-dependent PBE0 edges for the vibrating glass. The channel is two mirrored halves, whose backs are capped with hydrogen and face each other across a gap.", "check_against_measurements": {"summary": "Barriers for holes were compared with 18 photoemission values from three groups, mostly of simple oxides on GaN. A change of insulator within one group's values was 0.63 eV off, against 1.03 eV for predicting no change, but among the metal oxides alone it was hardly better than predicting no change. Barriers for electrons failed the same check (1.6 eV off, no better than no change), and oxynitrides, the interface's own dipole and the other properties are unchecked.", "properties": {"barrier for holes": {"bar": "missed, with an error in a change of 0.63 eV, where 0.5 was allowed and predicting no change gives 1.03", "least_change_taken_as_resolved": "0.65 eV"}}, "failed": {"barrier for electrons": "an error in a change of 1.63 eV, against a bar of 0.50 and 1.60 for predicting no change"}}, "known_limit": "Against 12 measured cases on GaN and SiC, ten of this method's conduction edges were within about 0.8 eV, as often high as low. MgO's was about 3 eV too low, and that of an oxide of Al and Ti 1.5 eV too high. So a change in the barrier for electrons between insulators was no better than predicting none.", "caveats": ["By our own rule, a cell is partly crystallised if its cations' strongest Bragg peak is over half a perfect crystal's. Glassy ones have 0.15 to 0.4 of it, and some lie between.", "The hybrid's gaps of these glasses can miss those of real films by about 2 eV either way. Silica's is 9.9 eV against a measured 8.9 (Afanas'ev and Stesmans, 2000), and MgO's barriers on GaN are 2.3 eV for holes and 0.1 for electrons, against a measured 1.2 and 2.8 (Supardan and colleagues, 2019)."], "against_photoemission": "This very pair wasn't compared. In the check's Ga₂O₃ on GaN, the insulator's conduction edge over the channel's valence edge is 0.38 eV below one group's measured value, and the barrier for holes is within 0.1 eV of one group's measured value. This design may miss by another amount.", "quench_ps": 14.1, "partly_crystallised": false, "strongest_bragg_peak_of_the_cations": 0.175, "barriers_ev": {"electrons": -0.106, "holes": 1.29}, "r2scan_gap_at_one_k_point_ev": 2.31, "largest_force_left_ev_angstrom": 0.123, "structure_from_learned_potential": {"lattice_angstrom": [[9.567, 5.524, 0.0], [-9.567, 5.524, 0.0], [0.0, 0.0, 46.195]], "sites_fractional": [["Ga", 0.9968, 0.4997, 0.6056], ["Ga", 0.1631, 0.8327, 0.6054], ["Ga", 0.9979, 0.0033, 0.6078], ["Ga", 0.1614, 0.3352, 0.6067], ["Ga", 0.3293, 0.6667, 0.6075], ["Ga", 0.3257, 0.1639, 0.6081], ["Ga", 0.4888, 0.4987, 0.6073], ["Ga", 0.6706, 0.835, 0.609], ["Ga", 0.4944, 0.999, 0.6083], ["Ga", 0.6576, 0.3325, 0.6089], ["Ga", 0.8315, 0.6642, 0.6065], ["Ga", 0.8309, 0.1697, 0.6056], ["N", 0.1647, 0.6671, 0.5924], ["N", 0.3297, 0.9997, 0.5929], ["N", 0.1633, 0.1685, 0.5935], ["N", 0.3282, 0.5022, 0.5926], ["N", 0.5013, 0.834, 0.5951], ["N", 0.4922, 0.3325, 0.5939], ["N", 0.6624, 0.6643, 0.5946], ["N", 0.8316, 0.0015, 0.5931], ["N", 0.6602, 0.1672, 0.5944], ["N", 0.8256, 0.4954, 0.5933], ["N", 0.996, 0.8349, 0.5934], ["N", 0.9961, 0.3343, 0.5918], ["Ga", 0.1669, 0.6666, 0.5507], ["Ga", 0.3333, 0.0004, 0.5511], ["Ga", 0.1665, 0.1669, 0.5514], ["Ga", 0.3327, 0.5004, 0.551], ["Ga", 0.5006, 0.8337, 0.5521], ["Ga", 0.499, 0.3331, 0.5517], ["Ga", 0.6658, 0.6665, 0.5518], ["Ga", 0.8333, 0.9999, 0.5512], ["Ga", 0.6654, 0.1669, 0.5517], ["Ga", 0.8318, 0.4988, 0.5512], ["Ga", 0.9995, 0.834, 0.5511], ["Ga", 0.9999, 0.3335, 0.5505], ["N", 0.0, 0.5, 0.5373], ["N", 0.1667, 0.8333, 0.5373], ["N", 0.0, 0.0, 0.5373], ["N", 0.1667, 0.3333, 0.5373], ["N", 0.3333, 0.6667, 0.5373], ["N", 0.3333, 0.1667, 0.5373], ["N", 0.5, 0.5, 0.5373], ["N", 0.6667, 0.8333, 0.5373], ["N", 0.5, 0.0, 0.5373], ["N", 0.6667, 0.3333, 0.5373], ["N", 0.8333, 0.6667, 0.5373], ["N", 0.8333, 0.1667, 0.5373], ["Ga", 0.0, 0.5, 0.4949], ["Ga", 0.1667, 0.8333, 0.4949], ["Ga", 0.0, 0.0, 0.4949], ["Ga", 0.1667, 0.3333, 0.4949], ["Ga", 0.3333, 0.6667, 0.4949], ["Ga", 0.3333, 0.1667, 0.4949], ["Ga", 0.5, 0.5, 0.4949], ["Ga", 0.6667, 0.8333, 0.4949], ["Ga", 0.5, 0.0, 0.4949], ["Ga", 0.6667, 0.3333, 0.4949], ["Ga", 0.8333, 0.6667, 0.4949], ["Ga", 0.8333, 0.1667, 0.4949], ["N", 0.1667, 0.6667, 0.4811], ["N", 0.3333, 1.0, 0.4811], ["N", 0.1667, 0.1667, 0.4811], ["N", 0.3333, 0.5, 0.4811], ["N", 0.5, 0.8333, 0.4811], ["N", 0.5, 0.3333, 0.4811], ["N", 0.6667, 0.6667, 0.4811], ["N", 0.8333, 1.0, 0.4811], ["N", 0.6667, 0.1667, 0.4811], ["N", 0.8333, 0.5, 0.4811], ["N", 0.0, 0.8333, 0.4811], ["N", 1.0, 0.3333, 0.4811], ["Ga", 0.1667, 0.6667, 0.4387], ["Ga", 0.3333, 1.0, 0.4387], ["Ga", 0.1667, 0.1667, 0.4387], ["Ga", 0.3333, 0.5, 0.4387], ["Ga", 0.5, 0.8333, 0.4387], ["Ga", 0.5, 0.3333, 0.4387], ["Ga", 0.6667, 0.6667, 0.4387], ["Ga", 0.8333, 1.0, 0.4387], ["Ga", 0.6667, 0.1667, 0.4387], ["Ga", 0.8333, 0.5, 0.4387], ["Ga", 0.0, 0.8333, 0.4387], ["Ga", 1.0, 0.3333, 0.4387], ["N", 0.0, 0.5, 0.4248], ["N", 0.1667, 0.8333, 0.4248], ["N", 0.0, 0.0, 0.4248], ["N", 0.1667, 0.3333, 0.4248], ["N", 0.3333, 0.6667, 0.4248], ["N", 0.3333, 0.1667, 0.4248], ["N", 0.5, 0.5, 0.4248], ["N", 0.6667, 0.8333, 0.4248], ["N", 0.5, 0.0, 0.4248], ["N", 0.6667, 0.3333, 0.4248], ["N", 0.8333, 0.6667, 0.4248], ["N", 0.8333, 0.1667, 0.4248], ["Ga", 0.0, 0.5, 0.3825], ["Ga", 0.1667, 0.8333, 0.3825], ["Ga", 0.0, 0.0, 0.3825], ["Ga", 0.1667, 0.3333, 0.3825], ["Ga", 0.3333, 0.6667, 0.3825], ["Ga", 0.3333, 0.1667, 0.3825], ["Ga", 0.5, 0.5, 0.3825], ["Ga", 0.6667, 0.8333, 0.3825], ["Ga", 0.5, 0.0, 0.3825], ["Ga", 0.6667, 0.3333, 0.3825], ["Ga", 0.8333, 0.6667, 0.3825], ["Ga", 0.8333, 0.1667, 0.3825], ["N", 0.1667, 0.6667, 0.3686], ["N", 0.3333, 1.0, 0.3686], ["N", 0.1667, 0.1667, 0.3686], ["N", 0.3333, 0.5, 0.3686], ["N", 0.5, 0.8333, 0.3686], ["N", 0.5, 0.3333, 0.3686], ["N", 0.6667, 0.6667, 0.3686], ["N", 0.8333, 1.0, 0.3686], ["N", 0.6667, 0.1667, 0.3686], ["N", 0.8333, 0.5, 0.3686], ["N", 0.0, 0.8333, 0.3686], ["N", 1.0, 0.3333, 0.3686], ["H", 0.3333, 1.0, 0.3465], ["H", 0.1667, 0.1667, 0.3465], ["H", 0.3333, 0.5, 0.3465], ["H", 0.5, 0.8333, 0.3465], ["H", 0.6667, 0.6667, 0.3465], ["H", 0.6667, 0.1667, 0.3465], ["H", 0.8333, 0.5, 0.3465], ["H", 0.0, 0.8333, 0.3465], ["H", 1.0, 0.3333, 0.3465], ["Ga", 0.0039, 0.4983, 0.0015], ["Ga", 0.1641, 0.8287, 0.0018], ["Ga", 0.9985, 0.9936, 0.9989], ["Ga", 0.1666, 0.3309, 0.9997], ["Ga", 0.337, 0.6689, 0.0005], ["Ga", 0.3367, 0.1629, 0.9994], ["Ga", 0.5021, 0.4965, 0.0003], ["Ga", 0.6703, 0.8334, 0.9995], ["Ga", 0.505, 0.9986, 0.9996], ["Ga", 0.6707, 0.3286, 0.0001], ["Ga", 0.834, 0.6623, 0.0006], ["Ga", 0.8392, 0.167, 0.0013], ["N", 0.1696, 0.6654, 0.0151], ["N", 0.3356, 0.9968, 0.0131], ["N", 0.1678, 0.1625, 0.0125], ["N", 0.3354, 0.4989, 0.013], ["N", 0.5044, 0.8337, 0.0142], ["N", 0.5025, 0.3294, 0.014], ["N", 0.6671, 0.6643, 0.0134], ["N", 0.8365, 0.9987, 0.0141], ["N", 0.6694, 0.1637, 0.0143], ["N", 0.8353, 0.4966, 0.0142], ["N", 0.9979, 0.8296, 0.0147], ["N", 0.0049, 0.3328, 0.0151], ["Ga", 0.1672, 0.6665, 0.0566], ["Ga", 0.3341, 0.9999, 0.0559], ["Ga", 0.1666, 0.1657, 0.0554], ["Ga", 0.3335, 0.4999, 0.0558], ["Ga", 0.5009, 0.8337, 0.0561], ["Ga", 0.5005, 0.3327, 0.056], ["Ga", 0.6667, 0.6666, 0.0559], ["Ga", 0.8338, 0.9996, 0.056], ["Ga", 0.6669, 0.1664, 0.0562], ["Ga", 0.8335, 0.4995, 0.0563], ["Ga", 0.9994, 0.8331, 0.0564], ["Ga", 0.0009, 0.3334, 0.0567], ["N", 0.0, 0.5, 0.0701], ["N", 0.1667, 0.8333, 0.0701], ["N", 0.0, 0.0, 0.0701], ["N", 0.1667, 0.3333, 0.0701], ["N", 0.3333, 0.6667, 0.0701], ["N", 0.3333, 0.1667, 0.0701], ["N", 0.5, 0.5, 0.0701], ["N", 0.6667, 0.8333, 0.0701], ["N", 0.5, 0.0, 0.0701], ["N", 0.6667, 0.3333, 0.0701], ["N", 0.8333, 0.6667, 0.0701], ["N", 0.8333, 0.1667, 0.0701], ["Ga", 0.0, 0.5, 0.1124], ["Ga", 0.1667, 0.8333, 0.1124], ["Ga", 0.0, 0.0, 0.1124], ["Ga", 0.1667, 0.3333, 0.1124], ["Ga", 0.3333, 0.6667, 0.1124], ["Ga", 0.3333, 0.1667, 0.1124], ["Ga", 0.5, 0.5, 0.1124], ["Ga", 0.6667, 0.8333, 0.1124], ["Ga", 0.5, 0.0, 0.1124], ["Ga", 0.6667, 0.3333, 0.1124], ["Ga", 0.8333, 0.6667, 0.1124], ["Ga", 0.8333, 0.1667, 0.1124], ["N", 0.1667, 0.6667, 0.1263], ["N", 0.3333, 1.0, 0.1263], ["N", 0.1667, 0.1667, 0.1263], ["N", 0.3333, 0.5, 0.1263], ["N", 0.5, 0.8333, 0.1263], ["N", 0.5, 0.3333, 0.1263], ["N", 0.6667, 0.6667, 0.1263], ["N", 0.8333, 1.0, 0.1263], ["N", 0.6667, 0.1667, 0.1263], ["N", 0.8333, 0.5, 0.1263], ["N", 0.0, 0.8333, 0.1263], ["N", 1.0, 0.3333, 0.1263], ["Ga", 0.1667, 0.6667, 0.1687], ["Ga", 0.3333, 1.0, 0.1687], ["Ga", 0.1667, 0.1667, 0.1687], ["Ga", 0.3333, 0.5, 0.1687], ["Ga", 0.5, 0.8333, 0.1687], ["Ga", 0.5, 0.3333, 0.1687], ["Ga", 0.6667, 0.6667, 0.1687], ["Ga", 0.8333, 1.0, 0.1687], ["Ga", 0.6667, 0.1667, 0.1687], ["Ga", 0.8333, 0.5, 0.1687], ["Ga", 0.0, 0.8333, 0.1687], ["Ga", 1.0, 0.3333, 0.1687], ["N", 0.0, 0.5, 0.1825], ["N", 0.1667, 0.8333, 0.1825], ["N", 0.0, 0.0, 0.1825], ["N", 0.1667, 0.3333, 0.1825], ["N", 0.3333, 0.6667, 0.1825], ["N", 0.3333, 0.1667, 0.1825], ["N", 0.5, 0.5, 0.1825], ["N", 0.6667, 0.8333, 0.1825], ["N", 0.5, 0.0, 0.1825], ["N", 0.6667, 0.3333, 0.1825], ["N", 0.8333, 0.6667, 0.1825], ["N", 0.8333, 0.1667, 0.1825], ["Ga", 0.0, 0.5, 0.2249], ["Ga", 0.1667, 0.8333, 0.2249], ["Ga", 0.0, 0.0, 0.2249], ["Ga", 0.1667, 0.3333, 0.2249], ["Ga", 0.3333, 0.6667, 0.2249], ["Ga", 0.3333, 0.1667, 0.2249], ["Ga", 0.5, 0.5, 0.2249], ["Ga", 0.6667, 0.8333, 0.2249], ["Ga", 0.5, 0.0, 0.2249], ["Ga", 0.6667, 0.3333, 0.2249], ["Ga", 0.8333, 0.6667, 0.2249], ["Ga", 0.8333, 0.1667, 0.2249], ["N", 0.1667, 0.6667, 0.2387], ["N", 0.3333, 1.0, 0.2387], ["N", 0.1667, 0.1667, 0.2387], ["N", 0.3333, 0.5, 0.2387], ["N", 0.5, 0.8333, 0.2387], ["N", 0.5, 0.3333, 0.2387], ["N", 0.6667, 0.6667, 0.2387], ["N", 0.8333, 1.0, 0.2387], ["N", 0.6667, 0.1667, 0.2387], ["N", 0.8333, 0.5, 0.2387], ["N", 0.0, 0.8333, 0.2387], ["N", 1.0, 0.3333, 0.2387], ["H", 0.3333, 1.0, 0.2608], ["H", 0.1667, 0.1667, 0.2608], ["H", 0.3333, 0.5, 0.2608], ["H", 0.5, 0.8333, 0.2608], ["H", 0.6667, 0.6667, 0.2608], ["H", 0.6667, 0.1667, 0.2608], ["H", 0.8333, 0.5, 0.2608], ["H", 0.0, 0.8333, 0.2608], ["H", 1.0, 0.3333, 0.2608], ["O", 0.9772, 0.2983, 0.8618], ["Ga", 0.0775, 0.2473, 0.7191], ["O", 0.1379, 0.4983, 0.9126], ["O", 0.1356, 0.8081, 0.9625], ["O", 0.1731, 0.3297, 0.959], ["O", 0.2663, 0.9472, 0.8045], ["O", 0.3903, 0.4487, 0.8025], ["Ga", 0.8543, 0.0323, 0.6659], ["O", 0.692, 0.3195, 0.8582], ["O", 0.2383, 0.3052, 0.7453], ["Ga", 0.6745, 0.4807, 0.944], ["Ga", 0.5721, 0.1371, 0.8725], ["Ga", 0.3453, 0.3716, 0.8677], ["O", 0.6958, 0.4941, 0.7947], ["O", 0.1127, 0.0993, 0.7052], ["O", 0.8495, 0.1795, 0.6451], ["Ga", 0.3999, 0.3017, 0.7328], ["O", 0.0351, 0.5004, 0.9622], ["O", 0.5202, 0.4378, 0.852], ["O", 0.815, 0.3038, 0.8035], ["Ga", 0.7289, 0.131, 0.7823], ["Ga", 0.2984, 0.5029, 0.6682], ["Ga", 0.9831, 0.3481, 0.6661], ["Ga", 0.7406, 0.9122, 0.7359], ["O", 0.7263, 0.8541, 0.6479], ["O", 0.5815, 0.1457, 0.7016], ["O", 0.8584, 0.2868, 0.9129], ["Ga", 0.3951, 0.8909, 0.7939], ["O", 0.2916, 0.5017, 0.862], ["Ga", 0.883, 0.8157, 0.8725], ["O", 0.1524, 0.3622, 0.6453], ["O", 0.9737, 0.3133, 0.7413], ["O", 0.8066, 0.8932, 0.7001], ["O", 0.4675, 0.9929, 0.6479], ["O", 0.3032, 0.992, 0.6914], ["O", 0.6887, 0.2554, 0.7562], ["Ga", 0.1535, 0.1278, 0.8957], ["Ga", 0.5214, 0.3928, 0.8129], ["Ga", 0.9761, 0.7239, 0.7674], ["O", 0.7137, 0.012, 0.9181], ["Ga", 0.387, 0.7254, 0.7318], ["Ga", 0.4292, 0.0146, 0.7242], ["Ga", 0.8569, 0.1466, 0.8874], ["O", 0.3497, 0.7096, 0.9614], ["O", 0.8734, 0.8282, 0.9118], ["O", 0.2456, 0.7037, 0.87], ["Sn", 0.2149, 0.8569, 0.8849], ["Ga", 0.1112, 0.494, 0.8718], ["O", 0.6702, 0.847, 0.96], ["Ga", 0.8036, 0.7632, 0.6719], ["Ga", 0.1533, 0.5722, 0.7855], ["O", 0.8259, 0.6416, 0.9604], ["Ga", 0.9792, 0.7945, 0.9399], ["O", 0.3027, 0.3075, 0.906], ["O", 0.8604, 0.1917, 0.9621], ["O", 0.4465, 0.3032, 0.6949], ["O", 0.8986, 0.1612, 0.6959], ["O", 0.9908, 0.824, 0.6879], ["Ga", 0.8622, 0.3458, 0.8414], ["Ga", 0.8348, 0.9545, 0.9343], ["Ga", 0.9998, 0.6565, 0.6661], ["O", 0.8181, 0.7161, 0.7483], ["O", 0.134, 0.4122, 0.6953], ["O", 0.3318, 0.7019, 0.8013], ["O", 0.4553, 0.491, 0.6472], ["O", 0.6821, 0.3279, 0.9599], ["Ga", 0.4027, 0.6879, 0.8775], ["O", 0.5189, 0.7539, 0.8457], ["Ga", 0.7953, 0.4178, 0.7753], ["O", 0.8411, 0.9418, 0.858], ["O", 0.5037, 0.4677, 0.9602], ["O", 0.99, 0.5008, 0.6451], ["Ga", 0.5566, 0.6044, 0.7171], ["O", 0.3448, 0.1693, 0.9584], ["Ga", 0.7043, 0.1777, 0.9378], ["O", 0.5353, 0.4814, 0.7467], ["O", 0.9359, 0.5441, 0.7513], ["Ga", 0.5613, 0.4355, 0.6685], ["Ga", 0.2102, 0.3215, 0.7846], ["Ga", 0.4466, 0.6338, 0.813], ["O", 0.053, 0.7147, 0.9119], ["O", 0.9863, 0.5336, 0.85], ["O", 0.9443, 0.8155, 0.8018], ["O", 0.3795, 0.1354, 0.7469], ["O", 0.5249, 0.0173, 0.959], ["O", 0.3407, 0.8685, 0.9195], ["Ga", 0.953, 0.9815, 0.7908], ["Ga", 0.4686, 0.148, 0.6695], ["O", 0.5515, 0.1551, 0.9117], ["Ga", 0.0509, 0.5045, 0.7214], ["O", 0.7018, 0.0477, 0.7451], ["O", 0.4383, 0.8574, 0.7033], ["O", 0.4912, 0.7187, 0.9103], ["O", 0.128, 0.6665, 0.6939], ["Ga", 0.0133, 0.3458, 0.939], ["O", 0.2298, 0.1786, 0.8571], ["O", 0.0718, 0.8563, 0.8573], ["O", 0.6452, 0.4891, 0.9072], ["O", 0.9909, 0.1174, 0.908], ["O", 0.0506, 0.6572, 0.7979], ["O", 0.1215, 0.4061, 0.7993], ["O", 0.4317, 0.21, 0.8085], ["O", 0.9216, 0.9924, 0.7513], ["O", 0.8337, 0.0468, 0.8022], ["O", 0.8149, 0.6451, 0.8539], ["Ga", 0.5234, 0.8483, 0.9378], ["O", 0.8441, 0.653, 0.6466], ["O", 0.9704, 0.9509, 0.9597], ["O", 0.3976, 0.5881, 0.7023], ["O", 0.8858, 0.4039, 0.6956], ["O", 0.6095, 0.3185, 0.6488], ["O", 0.2158, 0.0129, 0.91], ["O", 0.147, 0.1237, 0.7926], ["O", 0.6984, 0.0804, 0.861], ["Ga", 0.3041, 0.0873, 0.8337], ["Sn", 0.6901, 0.9287, 0.8324], ["Ga", 0.2378, 0.0375, 0.7727], ["O", 0.3093, 0.1386, 0.6477], ["Ga", 0.1541, 0.0223, 0.6721], ["Ga", 0.9834, 0.6961, 0.8316], ["Ga", 0.3341, 0.3318, 0.9446], ["O", 0.6712, 0.5965, 0.6898], ["O", 0.3941, 0.8881, 0.7544], ["Ga", 0.3859, 0.053, 0.9337], ["Ga", 0.6883, 0.4777, 0.8712], ["O", 0.385, 0.0216, 0.8611], ["O", 0.3256, 0.6685, 0.6481], ["Sn", 0.3086, 0.8206, 0.6708], ["Sn", 0.177, 0.6703, 0.9383], ["O", 0.0063, 0.018, 0.6483], ["O", 0.2115, 0.5984, 0.7467], ["O", 0.1523, 0.815, 0.6454], ["O", 0.1077, 0.8904, 0.7494], ["Ga", 0.6707, 0.6285, 0.7727], ["O", 0.5786, 0.9946, 0.8059], ["Ga", 0.9923, 0.9198, 0.7226], ["O", 0.6289, 0.724, 0.7998], ["O", 0.5728, 0.7472, 0.7418], ["Sn", 0.7775, 0.2275, 0.7193]]}, "structure_after_r2scan": {"lattice_angstrom": [[9.567, 5.524, 0.0], [-9.567, 5.524, 0.0], [0.0, 0.0, 46.195]], "sites_fractional": [["Ga", 0.9968, 0.5013, 0.6055], ["Ga", 0.1638, 0.8344, 0.6053], ["Ga", 0.9985, 0.0048, 0.608], ["Ga", 0.1621, 0.3373, 0.6063], ["Ga", 0.3298, 0.6683, 0.6073], ["Ga", 0.3257, 0.165, 0.6079], ["Ga", 0.4891, 0.4996, 0.6071], ["Ga", 0.6708, 0.8363, 0.6091], ["Ga", 0.4948, 0.0003, 0.6083], ["Ga", 0.6578, 0.3336, 0.6089], ["Ga", 0.8316, 0.6654, 0.6065], ["Ga", 0.8321, 0.1713, 0.6058], ["N", 0.1649, 0.6684, 0.5924], ["N", 0.3303, 0.0012, 0.5928], ["N", 0.1635, 0.1699, 0.5935], ["N", 0.329, 0.5041, 0.5924], ["N", 0.5019, 0.8356, 0.5951], ["N", 0.4925, 0.3335, 0.5939], ["N", 0.6627, 0.6658, 0.5947], ["N", 0.8321, 0.0029, 0.5933], ["N", 0.6612, 0.1685, 0.5947], ["N", 0.8256, 0.4967, 0.5932], ["N", 0.9964, 0.8363, 0.5935], ["N", 0.9962, 0.3359, 0.5918], ["Ga", 0.1669, 0.6667, 0.5507], ["Ga", 0.3334, 0.0005, 0.5511], ["Ga", 0.1665, 0.167, 0.5514], ["Ga", 0.3328, 0.5007, 0.5508], ["Ga", 0.5008, 0.8339, 0.5521], ["Ga", 0.499, 0.3332, 0.5516], ["Ga", 0.6659, 0.6667, 0.5518], ["Ga", 0.8334, 0.0001, 0.5513], ["Ga", 0.6656, 0.1671, 0.5518], ["Ga", 0.8317, 0.4989, 0.5512], ["Ga", 0.9996, 0.8342, 0.5512], ["Ga", 0.9998, 0.3337, 0.5505], ["N", 0.0, 0.5, 0.5373], ["N", 0.1667, 0.8333, 0.5373], ["N", 0.0, 0.0, 0.5373], ["N", 0.1667, 0.3333, 0.5373], ["N", 0.3333, 0.6667, 0.5373], ["N", 0.3333, 0.1667, 0.5373], ["N", 0.5, 0.5, 0.5373], ["N", 0.6667, 0.8333, 0.5373], ["N", 0.5, 0.0, 0.5373], ["N", 0.6667, 0.3333, 0.5373], ["N", 0.8333, 0.6667, 0.5373], ["N", 0.8333, 0.1667, 0.5373], ["Ga", 0.0, 0.5, 0.4949], ["Ga", 0.1667, 0.8333, 0.4949], ["Ga", 0.0, 0.0, 0.4949], ["Ga", 0.1667, 0.3333, 0.4949], ["Ga", 0.3333, 0.6667, 0.4949], ["Ga", 0.3333, 0.1667, 0.4949], ["Ga", 0.5, 0.5, 0.4949], ["Ga", 0.6667, 0.8333, 0.4949], ["Ga", 0.5, 0.0, 0.4949], ["Ga", 0.6667, 0.3333, 0.4949], ["Ga", 0.8333, 0.6667, 0.4949], ["Ga", 0.8333, 0.1667, 0.4949], ["N", 0.1667, 0.6667, 0.4811], ["N", 0.3333, 1.0, 0.4811], ["N", 0.1667, 0.1667, 0.4811], ["N", 0.3333, 0.5, 0.4811], ["N", 0.5, 0.8333, 0.4811], ["N", 0.5, 0.3333, 0.4811], ["N", 0.6667, 0.6667, 0.4811], ["N", 0.8333, 1.0, 0.4811], ["N", 0.6667, 0.1667, 0.4811], ["N", 0.8333, 0.5, 0.4811], ["N", 0.0, 0.8333, 0.4811], ["N", 1.0, 0.3333, 0.4811], ["Ga", 0.1667, 0.6667, 0.4387], ["Ga", 0.3333, 1.0, 0.4387], ["Ga", 0.1667, 0.1667, 0.4387], ["Ga", 0.3333, 0.5, 0.4387], ["Ga", 0.5, 0.8333, 0.4387], ["Ga", 0.5, 0.3333, 0.4387], ["Ga", 0.6667, 0.6667, 0.4387], ["Ga", 0.8333, 1.0, 0.4387], ["Ga", 0.6667, 0.1667, 0.4387], ["Ga", 0.8333, 0.5, 0.4387], ["Ga", 0.0, 0.8333, 0.4387], ["Ga", 1.0, 0.3333, 0.4387], ["N", 0.0, 0.5, 0.4248], ["N", 0.1667, 0.8333, 0.4248], ["N", 0.0, 0.0, 0.4248], ["N", 0.1667, 0.3333, 0.4248], ["N", 0.3333, 0.6667, 0.4248], ["N", 0.3333, 0.1667, 0.4248], ["N", 0.5, 0.5, 0.4248], ["N", 0.6667, 0.8333, 0.4248], ["N", 0.5, 0.0, 0.4248], ["N", 0.6667, 0.3333, 0.4248], ["N", 0.8333, 0.6667, 0.4248], ["N", 0.8333, 0.1667, 0.4248], ["Ga", 0.0, 0.5, 0.3825], ["Ga", 0.1667, 0.8333, 0.3825], ["Ga", 0.0, 0.0, 0.3825], ["Ga", 0.1667, 0.3333, 0.3825], ["Ga", 0.3333, 0.6667, 0.3825], ["Ga", 0.3333, 0.1667, 0.3825], ["Ga", 0.5, 0.5, 0.3825], ["Ga", 0.6667, 0.8333, 0.3825], ["Ga", 0.5, 0.0, 0.3825], ["Ga", 0.6667, 0.3333, 0.3825], ["Ga", 0.8333, 0.6667, 0.3825], ["Ga", 0.8333, 0.1667, 0.3825], ["N", 0.1667, 0.6667, 0.3686], ["N", 0.3333, 1.0, 0.3686], ["N", 0.1667, 0.1667, 0.3686], ["N", 0.3333, 0.5, 0.3686], ["N", 0.5, 0.8333, 0.3686], ["N", 0.5, 0.3333, 0.3686], ["N", 0.6667, 0.6667, 0.3686], ["N", 0.8333, 1.0, 0.3686], ["N", 0.6667, 0.1667, 0.3686], ["N", 0.8333, 0.5, 0.3686], ["N", 0.0, 0.8333, 0.3686], ["N", 1.0, 0.3333, 0.3686], ["H", 0.3333, 1.0, 0.3465], ["H", 0.1667, 0.1667, 0.3465], ["H", 0.3333, 0.5, 0.3465], ["H", 0.5, 0.8333, 0.3465], ["H", 0.6667, 0.6667, 0.3465], ["H", 0.6667, 0.1667, 0.3465], ["H", 0.8333, 0.5, 0.3465], ["H", 0.0, 0.8333, 0.3465], ["H", 1.0, 0.3333, 0.3465], ["Ga", 0.0062, 0.502, 0.0016], ["Ga", 0.1665, 0.8323, 0.0019], ["Ga", 0.0003, 0.9967, 0.9988], ["Ga", 0.1689, 0.3343, 0.9996], ["Ga", 0.3392, 0.6723, 0.0005], ["Ga", 0.3389, 0.1666, 0.9994], ["Ga", 0.5046, 0.5001, 0.0005], ["Ga", 0.6725, 0.8367, 0.9993], ["Ga", 0.5076, 0.002, 0.9998], ["Ga", 0.6725, 0.332, 0.0002], ["Ga", 0.837, 0.6658, 0.0005], ["Ga", 0.8414, 0.171, 0.0014], ["N", 0.1722, 0.669, 0.0151], ["N", 0.3382, 0.0004, 0.013], ["N", 0.1698, 0.1655, 0.0124], ["N", 0.3377, 0.5022, 0.0129], ["N", 0.5068, 0.8367, 0.0142], ["N", 0.5045, 0.3325, 0.014], ["N", 0.67, 0.6679, 0.0133], ["N", 0.8385, 0.0021, 0.0139], ["N", 0.6716, 0.1672, 0.0144], ["N", 0.8377, 0.4999, 0.0142], ["N", 0.0003, 0.833, 0.0147], ["N", 0.0077, 0.3366, 0.0151], ["Ga", 0.1675, 0.6669, 0.0567], ["Ga", 0.3345, 0.0005, 0.0559], ["Ga", 0.1667, 0.1662, 0.0554], ["Ga", 0.3337, 0.5003, 0.0558], ["Ga", 0.5012, 0.8341, 0.0561], ["Ga", 0.5006, 0.333, 0.0561], ["Ga", 0.6671, 0.6672, 0.0559], ["Ga", 0.8341, 0.0001, 0.056], ["Ga", 0.6672, 0.1668, 0.0563], ["Ga", 0.8338, 0.5, 0.0563], ["Ga", 0.9995, 0.8335, 0.0565], ["Ga", 0.0013, 0.3338, 0.0567], ["N", 0.0, 0.5, 0.0701], ["N", 0.1667, 0.8333, 0.0701], ["N", 0.0, 0.0, 0.0701], ["N", 0.1667, 0.3333, 0.0701], ["N", 0.3333, 0.6667, 0.0701], ["N", 0.3333, 0.1667, 0.0701], ["N", 0.5, 0.5, 0.0701], ["N", 0.6667, 0.8333, 0.0701], ["N", 0.5, 0.0, 0.0701], ["N", 0.6667, 0.3333, 0.0701], ["N", 0.8333, 0.6667, 0.0701], ["N", 0.8333, 0.1667, 0.0701], ["Ga", 0.0, 0.5, 0.1124], ["Ga", 0.1667, 0.8333, 0.1124], ["Ga", 0.0, 0.0, 0.1124], ["Ga", 0.1667, 0.3333, 0.1124], ["Ga", 0.3333, 0.6667, 0.1124], ["Ga", 0.3333, 0.1667, 0.1124], ["Ga", 0.5, 0.5, 0.1124], ["Ga", 0.6667, 0.8333, 0.1124], ["Ga", 0.5, 0.0, 0.1124], ["Ga", 0.6667, 0.3333, 0.1124], ["Ga", 0.8333, 0.6667, 0.1124], ["Ga", 0.8333, 0.1667, 0.1124], ["N", 0.1667, 0.6667, 0.1263], ["N", 0.3333, 1.0, 0.1263], ["N", 0.1667, 0.1667, 0.1263], ["N", 0.3333, 0.5, 0.1263], ["N", 0.5, 0.8333, 0.1263], ["N", 0.5, 0.3333, 0.1263], ["N", 0.6667, 0.6667, 0.1263], ["N", 0.8333, 1.0, 0.1263], ["N", 0.6667, 0.1667, 0.1263], ["N", 0.8333, 0.5, 0.1263], ["N", 0.0, 0.8333, 0.1263], ["N", 1.0, 0.3333, 0.1263], ["Ga", 0.1667, 0.6667, 0.1687], ["Ga", 0.3333, 1.0, 0.1687], ["Ga", 0.1667, 0.1667, 0.1687], ["Ga", 0.3333, 0.5, 0.1687], ["Ga", 0.5, 0.8333, 0.1687], ["Ga", 0.5, 0.3333, 0.1687], ["Ga", 0.6667, 0.6667, 0.1687], ["Ga", 0.8333, 1.0, 0.1687], ["Ga", 0.6667, 0.1667, 0.1687], ["Ga", 0.8333, 0.5, 0.1687], ["Ga", 0.0, 0.8333, 0.1687], ["Ga", 1.0, 0.3333, 0.1687], ["N", 0.0, 0.5, 0.1825], ["N", 0.1667, 0.8333, 0.1825], ["N", 0.0, 0.0, 0.1825], ["N", 0.1667, 0.3333, 0.1825], ["N", 0.3333, 0.6667, 0.1825], ["N", 0.3333, 0.1667, 0.1825], ["N", 0.5, 0.5, 0.1825], ["N", 0.6667, 0.8333, 0.1825], ["N", 0.5, 0.0, 0.1825], ["N", 0.6667, 0.3333, 0.1825], ["N", 0.8333, 0.6667, 0.1825], ["N", 0.8333, 0.1667, 0.1825], ["Ga", 0.0, 0.5, 0.2249], ["Ga", 0.1667, 0.8333, 0.2249], ["Ga", 0.0, 0.0, 0.2249], ["Ga", 0.1667, 0.3333, 0.2249], ["Ga", 0.3333, 0.6667, 0.2249], ["Ga", 0.3333, 0.1667, 0.2249], ["Ga", 0.5, 0.5, 0.2249], ["Ga", 0.6667, 0.8333, 0.2249], ["Ga", 0.5, 0.0, 0.2249], ["Ga", 0.6667, 0.3333, 0.2249], ["Ga", 0.8333, 0.6667, 0.2249], ["Ga", 0.8333, 0.1667, 0.2249], ["N", 0.1667, 0.6667, 0.2387], ["N", 0.3333, 1.0, 0.2387], ["N", 0.1667, 0.1667, 0.2387], ["N", 0.3333, 0.5, 0.2387], ["N", 0.5, 0.8333, 0.2387], ["N", 0.5, 0.3333, 0.2387], ["N", 0.6667, 0.6667, 0.2387], ["N", 0.8333, 1.0, 0.2387], ["N", 0.6667, 0.1667, 0.2387], ["N", 0.8333, 0.5, 0.2387], ["N", 0.0, 0.8333, 0.2387], ["N", 1.0, 0.3333, 0.2387], ["H", 0.3333, 1.0, 0.2608], ["H", 0.1667, 0.1667, 0.2608], ["H", 0.3333, 0.5, 0.2608], ["H", 0.5, 0.8333, 0.2608], ["H", 0.6667, 0.6667, 0.2608], ["H", 0.6667, 0.1667, 0.2608], ["H", 0.8333, 0.5, 0.2608], ["H", 0.0, 0.8333, 0.2608], ["H", 1.0, 0.3333, 0.2608], ["O", 0.9827, 0.31, 0.8623], ["Ga", 0.0729, 0.2461, 0.7194], ["O", 0.1433, 0.5095, 0.9127], ["O", 0.1365, 0.8127, 0.9627], ["O", 0.1766, 0.3357, 0.9589], ["O", 0.2706, 0.959, 0.8045], ["O", 0.3917, 0.4546, 0.8024], ["Ga", 0.8554, 0.0342, 0.6664], ["O", 0.6977, 0.3314, 0.8588], ["O", 0.2371, 0.3091, 0.745], ["Ga", 0.6771, 0.4862, 0.9441], ["Ga", 0.5776, 0.1491, 0.8726], ["Ga", 0.3518, 0.3835, 0.8676], ["O", 0.7004, 0.502, 0.7941], ["O", 0.1088, 0.0987, 0.7054], ["O", 0.8545, 0.1835, 0.6454], ["Ga", 0.3985, 0.3055, 0.7326], ["O", 0.0412, 0.5094, 0.9625], ["O", 0.5271, 0.4542, 0.8519], ["O", 0.8177, 0.3107, 0.804], ["Ga", 0.7284, 0.1371, 0.7825], ["Ga", 0.298, 0.5045, 0.6678], ["Ga", 0.9838, 0.3539, 0.6657], ["Ga", 0.7406, 0.917, 0.7361], ["O", 0.7267, 0.857, 0.6482], ["O", 0.58, 0.1488, 0.702], ["O", 0.8655, 0.2994, 0.9134], ["Ga", 0.3963, 0.8981, 0.7942], ["O", 0.2953, 0.5119, 0.8623], ["Ga", 0.8889, 0.8259, 0.8722], ["O", 0.1532, 0.3684, 0.6446], ["O", 0.9728, 0.3163, 0.7415], ["O", 0.8073, 0.8914, 0.7009], ["O", 0.4664, 0.9947, 0.6479], ["O", 0.3019, 0.9941, 0.6914], ["O", 0.6903, 0.2608, 0.7564], ["Ga", 0.1611, 0.1385, 0.8949], ["Ga", 0.5275, 0.4052, 0.8129], ["Ga", 0.9784, 0.7287, 0.7675], ["O", 0.7254, 0.0251, 0.9178], ["Ga", 0.3876, 0.7324, 0.7325], ["Ga", 0.427, 0.0187, 0.7244], ["Ga", 0.8646, 0.1593, 0.8884], ["O", 0.3534, 0.7158, 0.9613], ["O", 0.8739, 0.8317, 0.9116], ["O", 0.251, 0.7156, 0.8696], ["Sn", 0.2201, 0.8678, 0.8849], ["Ga", 0.116, 0.5058, 0.8719], ["O", 0.6727, 0.8536, 0.9598], ["Ga", 0.8018, 0.7634, 0.672], ["Ga", 0.1556, 0.5791, 0.7855], ["O", 0.8288, 0.6465, 0.9602], ["Ga", 0.9809, 0.7995, 0.9399], ["O", 0.3076, 0.3183, 0.9058], ["O", 0.8644, 0.2034, 0.9626], ["O", 0.4433, 0.3042, 0.6946], ["O", 0.8904, 0.1542, 0.6974], ["O", 0.9909, 0.8245, 0.6876], ["Ga", 0.8666, 0.3553, 0.8416], ["Ga", 0.8374, 0.958, 0.9336], ["Ga", 0.0005, 0.6616, 0.6661], ["O", 0.823, 0.7213, 0.7475], ["O", 0.1296, 0.409, 0.695], ["O", 0.3356, 0.7092, 0.8008], ["O", 0.453, 0.4898, 0.6469], ["O", 0.6842, 0.3333, 0.96], ["Ga", 0.4075, 0.6982, 0.8768], ["O", 0.5244, 0.7622, 0.8449], ["Ga", 0.7983, 0.423, 0.7755], ["O", 0.8453, 0.9491, 0.8572], ["O", 0.507, 0.4734, 0.9603], ["O", 0.9884, 0.5042, 0.6449], ["Ga", 0.5517, 0.607, 0.7165], ["O", 0.3488, 0.1755, 0.9584], ["Ga", 0.7105, 0.1862, 0.9381], ["O", 0.5362, 0.4858, 0.746], ["O", 0.9396, 0.5493, 0.7518], ["Ga", 0.5596, 0.4365, 0.6685], ["Ga", 0.2118, 0.3283, 0.7845], ["Ga", 0.4525, 0.6429, 0.8119], ["O", 0.0576, 0.7242, 0.9117], ["O", 0.9914, 0.5441, 0.8498], ["O", 0.948, 0.8231, 0.8017], ["O", 0.378, 0.1398, 0.747], ["O", 0.5299, 0.0231, 0.959], ["O", 0.3433, 0.8769, 0.9199], ["Ga", 0.9535, 0.9884, 0.7913], ["Ga", 0.4669, 0.1494, 0.6695], ["O", 0.5574, 0.1621, 0.9119], ["Ga", 0.0521, 0.5057, 0.7214], ["O", 0.7002, 0.0506, 0.7457], ["O", 0.4368, 0.861, 0.7035], ["O", 0.5003, 0.7357, 0.9093], ["O", 0.1285, 0.6667, 0.6934], ["Ga", 0.0191, 0.3568, 0.9394], ["O", 0.239, 0.1907, 0.8567], ["O", 0.0754, 0.8653, 0.8574], ["O", 0.6432, 0.491, 0.9073], ["O", 0.9969, 0.123, 0.9072], ["O", 0.0587, 0.669, 0.7979], ["O", 0.1228, 0.4127, 0.799], ["O", 0.4488, 0.2228, 0.8098], ["O", 0.9206, 0.9953, 0.7519], ["O", 0.8337, 0.0535, 0.8024], ["O", 0.8197, 0.6546, 0.8539], ["Ga", 0.5242, 0.8534, 0.9385], ["O", 0.8427, 0.6544, 0.6465], ["O", 0.971, 0.9543, 0.9596], ["O", 0.393, 0.5884, 0.7018], ["O", 0.885, 0.4048, 0.6957], ["O", 0.6081, 0.3196, 0.6488], ["O", 0.2233, 0.0246, 0.9096], ["O", 0.1493, 0.1307, 0.7925], ["O", 0.7056, 0.0938, 0.8614], ["Ga", 0.3141, 0.0998, 0.8334], ["Sn", 0.6935, 0.9419, 0.8334], ["Ga", 0.2338, 0.0398, 0.7722], ["O", 0.3073, 0.1383, 0.6476], ["Ga", 0.1536, 0.0251, 0.6725], ["Ga", 0.9877, 0.7056, 0.8314], ["Ga", 0.3378, 0.3378, 0.9445], ["O", 0.6673, 0.598, 0.6895], ["O", 0.3937, 0.8936, 0.7548], ["Ga", 0.3922, 0.0617, 0.9337], ["Ga", 0.6926, 0.4892, 0.8713], ["O", 0.391, 0.0315, 0.8612], ["O", 0.3265, 0.6714, 0.6479], ["Sn", 0.3085, 0.822, 0.6708], ["Sn", 0.1809, 0.6794, 0.9383], ["O", 0.007, 0.0211, 0.6485], ["O", 0.2127, 0.602, 0.7466], ["O", 0.1529, 0.816, 0.6453], ["O", 0.1085, 0.8933, 0.7489], ["Ga", 0.6732, 0.632, 0.7714], ["O", 0.5793, 0.0031, 0.8066], ["Ga", 0.9866, 0.9175, 0.7227], ["O", 0.6311, 0.7273, 0.798], ["O", 0.5708, 0.7518, 0.7407], ["Sn", 0.7759, 0.2293, 0.7195]]}, "definitions": "The barrier for holes is the channel's valence edge less the insulator's, and that for electrons is the insulator's conduction edge less the channel's. By our own rule, the glass's valence edge passes over one filled level for every 20 anions, which in oxides usually puts it 0.2 to 0.7 eV under the highest, and with nitrogen can put it further. Its conduction edge passes over up to as many empty levels that are spread over fewer than ten atoms.", "run_times": ["r²SCAN and HSE06 on the channel's crystal (4 atoms): 11 s on 16 vCPUs (Intel Xeon).", "melt, quench and vibrations of the glass with PET-MAD, 6 runs (125 atoms): 1,411 to 2,891 s each on 4 vCPUs (AMD EPYC, Intel Xeon).", "r²SCAN relaxation of the glass in the DFT code, 6 runs (125 atoms): 175 to 700 s each on 16 vCPUs (Intel Xeon).", "levels of the glass in the DFT code, once with HSE06 and twice with dielectric-dependent PBE0, 6 runs (125 atoms): 685 to 1,066 s each on 16 vCPUs (Intel Xeon).", "melt and quench of the insulator on the channel with PET-MAD, 10 runs (307 atoms): 1,466 to 2,590 s each on 16 vCPUs (AMD EPYC).", "r²SCAN relaxation of the stack in the DFT code, 10 runs (397 atoms): 302 to 937 s each on 16 vCPUs (AMD EPYC, Intel Xeon)."]}